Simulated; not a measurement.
{"material": "amorphous B₀.₉Y₀.₁O₁.₅ on GaN", "family": "amorphous insulators on GaN and silicon carbide", "design": {"channel": "GaN", "host": "B", "guest": "Y", "share": 0.1, "nitrogen": 0}, "what": "one cell of amorphous B₀.₉Y₀.₁O₁.₅", "formula": "Y5B45O75", "method": "Quenched from the melt with the learned potential PET-MAD, which also gave the vibrations, and relaxed with its cell in r²SCAN (our DFT code). The gap with vibrations is from one snapshot, so its difference from the gap at rest is noisy. A gap is at Γ. It passes over one filled level for every 20 anions, and up to as many empty ones that are spread over fewer than ten atoms. The optical permittivity is from r²SCAN in VASP.", "check_against_measurements": {"summary": "Barriers for holes were compared with 18 photoemission values from three groups, mostly of simple oxides on GaN. A change of insulator within one group's values was 0.63 eV off, against 1.03 eV for predicting no change, but among the metal oxides alone it was hardly better than predicting no change. Barriers for electrons failed the same check (1.6 eV off, no better than no change), and oxynitrides, the interface's own dipole and the other properties are unchecked.", "properties": {"barrier for holes": {"bar": "missed, with an error in a change of 0.63 eV, where 0.5 was allowed and predicting no change gives 1.03", "least_change_taken_as_resolved": "0.65 eV"}}, "failed": {"barrier for electrons": "an error in a change of 1.63 eV, against a bar of 0.50 and 1.60 for predicting no change"}}, "known_limit": "Against 12 measured cases on GaN and SiC, ten of this method's conduction edges were within about 0.8 eV, as often high as low. MgO's was about 3 eV too low, and that of an oxide of Al and Ti 1.5 eV too high. So a change in the barrier for electrons between insulators was no better than predicting none.", "caveats": ["By our own rule, a cell is partly crystallised if its cations' strongest Bragg peak is over half a perfect crystal's. Glassy ones have 0.15 to 0.4 of it, and some lie between.", "The hybrid's gaps of these glasses can miss those of real films by about 2 eV either way. Silica's is 9.9 eV against a measured 8.9 (Afanas'ev and Stesmans, 2000), and MgO's barriers on GaN are 2.3 eV for holes and 0.1 for electrons, against a measured 1.2 and 2.8 (Supardan and colleagues, 2019)."], "quench_ps": 13.8, "partly_crystallised": false, "density_g_cm3": 1.88, "optical_permittivity_zz": 2.031, "gap_ev": {"r2scan": 5.823, "hse06": 6.851, "dielectric_dependent_pbe0": 9.99, "dielectric_dependent_pbe0_with_vibrations": 9.737}, "cations": {"B": {"anions_around": 2.978, "median_bond_angstrom": 1.369}, "Y": {"anions_around": 6.4, "median_bond_angstrom": 2.339}}, "largest_force_left_ev_angstrom": 0.03, "structure_from_learned_potential": {"lattice_angstrom": [[12.439, 0.0, 0.0], [0.0, 12.439, 0.0], [0.0, 0.0, 12.439]], "sites_fractional": [["O", 0.354, 0.0629, 0.3214], ["O", 0.3632, 0.5254, 0.0514], ["O", 0.9086, 0.2115, 0.6357], ["O", 0.5763, 0.64, 0.1343], ["B", 0.277, 0.4614, 0.4592], ["B", 0.9355, 0.8906, 0.456], ["B", 0.8352, 0.1737, 0.7042], ["B", 0.6206, 0.7158, 0.526], ["O", 0.7186, 0.663, 0.5229], ["O", 0.7644, 0.6024, 0.1151], ["B", 0.1405, 0.2613, 0.2261], ["B", 0.6546, 0.5692, 0.5215], ["Y", 0.421, 0.701, 0.1164], ["O", 0.9502, 0.5702, 0.0926], ["O", 0.1716, 0.2718, 0.9712], ["O", 0.6462, 0.241, 0.9075], ["O", 0.9077, 0.7215, 0.7081], ["B", 0.8554, 0.6046, 0.0525], ["B", 0.3763, 0.1338, 0.3977], ["B", 0.1127, 0.9486, 0.4127], ["O", 0.6594, 0.6625, 0.9661], ["B", 0.7513, 0.6761, 0.9074], ["B", 0.5594, 0.2833, 0.8583], ["B", 0.1247, 0.7372, 0.0986], ["O", 0.9791, 0.3084, 0.8467], ["B", 0.4606, 0.9249, 0.9683], ["B", 0.7483, 0.2376, 0.8657], ["B", 0.6481, 0.9491, 0.0298], ["O", 0.2445, 0.5266, 0.7146], ["O", 0.2182, 0.7954, 0.1206], ["O", 0.0984, 0.903, 0.6967], ["O", 0.4627, 0.2322, 0.849], ["O", 0.9619, 0.8924, 0.5628], ["B", 0.7802, 0.9738, 0.7386], ["O", 0.3451, 0.5367, 0.4155], ["Y", 0.6313, 0.3291, 0.6212], ["O", 0.2312, 0.9578, 0.8221], ["O", 0.8342, 0.0698, 0.7379], ["B", 0.4321, 0.2192, 0.5094], ["Y", 0.0919, 0.4344, 0.8224], ["O", 0.5676, 0.9564, 0.9582], ["O", 0.2989, 0.3999, 0.9204], ["O", 0.1858, 0.9689, 0.3355], ["B", 0.5758, 0.0061, 0.6963], ["B", 0.3717, 0.4781, 0.948], ["B", 0.1271, 0.6632, 0.5646], ["B", 0.0972, 0.222, 0.0393], ["O", 0.5492, 0.1041, 0.7426], ["B", 0.0622, 0.922, 0.5962], ["O", 0.6274, 0.9367, 0.1383], ["O", 0.5725, 0.3807, 0.805], ["O", 0.87, 0.2158, 0.4496], ["O", 0.7529, 0.9576, 0.9942], ["O", 0.6754, 0.9639, 0.7074], ["O", 0.3311, 0.1552, 0.5018], ["O", 0.4981, 0.9504, 0.644], ["O", 0.4286, 0.7737, 0.6346], ["O", 0.1849, 0.4259, 0.4122], ["B", 0.455, 0.1412, 0.7862], ["O", 0.2894, 0.9618, 0.1789], ["B", 0.347, 0.5722, 0.3078], ["B", 0.0295, 0.9014, 0.0646], ["B", 0.1514, 0.986, 0.7498], ["O", 0.4661, 0.1988, 0.4037], ["O", 0.323, 0.4869, 0.2375], ["O", 0.3901, 0.9957, 0.9207], ["O", 0.9395, 0.9516, 0.0307], ["B", 0.2448, 0.4342, 0.6599], ["O", 0.777, 0.0537, 0.4457], ["O", 0.5947, 0.8176, 0.547], ["O", 0.6887, 0.9445, 0.3173], ["O", 0.2727, 0.3652, 0.1058], ["O", 0.9984, 0.1988, 0.0058], ["O", 0.0282, 0.649, 0.5866], ["B", 0.1612, 0.3526, 0.3369], ["O", 0.3044, 0.4345, 0.5614], ["O", 0.6956, 0.2032, 0.5303], ["O", 0.017, 0.9043, 0.3814], ["B", 0.946, 0.219, 0.5293], ["B", 0.9711, 0.6361, 0.6895], ["O", 0.4691, 0.2723, 0.5907], ["O", 0.6753, 0.4678, 0.5328], ["B", 0.7753, 0.1608, 0.4735], ["O", 0.4525, 0.5085, 0.885], ["O", 0.0316, 0.7911, 0.0739], ["O", 0.5509, 0.6252, 0.5134], ["O", 0.1296, 0.1961, 0.1422], ["Y", 0.3826, 0.6142, 0.6017], ["B", 0.5036, 0.8445, 0.6094], ["B", 0.5004, 0.4685, 0.7912], ["O", 0.3692, 0.6705, 0.2792], ["B", 0.2749, 0.9995, 0.2808], ["B", 0.9397, 0.2459, 0.9223], ["B", 0.7102, 0.9409, 0.2113], ["B", 0.8297, 0.7759, 0.7602], ["O", 0.9919, 0.5507, 0.7468], ["O", 0.8491, 0.6438, 0.9483], ["O", 0.0512, 0.2271, 0.511], ["B", 0.8362, 0.9514, 0.0662], ["B", 0.2461, 0.3445, 0.0009], ["O", 0.7608, 0.2466, 0.7533], ["O", 0.1318, 0.6299, 0.0992], ["B", 0.21, 0.9063, 0.1271], ["O", 0.2104, 0.2528, 0.3155], ["O", 0.1932, 0.3438, 0.6915], ["O", 0.2209, 0.6796, 0.5352], ["O", 0.3542, 0.0974, 0.7678], ["O", 0.8152, 0.945, 0.1746], ["B", 0.6649, 0.634, 0.0751], ["B", 0.7659, 0.9593, 0.3953], ["O", 0.1265, 0.0875, 0.7276], ["O", 0.088, 0.3582, 0.2528], ["O", 0.8305, 0.221, 0.9326], ["B", 0.323, 0.0145, 0.8372], ["O", 0.1218, 0.9581, 0.0872], ["O", 0.1325, 0.969, 0.5202], ["B", 0.318, 0.4614, 0.1337], ["B", 0.0536, 0.5588, 0.0555], ["Y", 0.1834, 0.1884, 0.6084], ["O", 0.7452, 0.725, 0.8101], ["O", 0.8335, 0.8762, 0.4207], ["O", 0.8384, 0.8852, 0.7632], ["O", 0.0885, 0.4865, 0.9859], ["O", 0.4308, 0.8356, 0.0176], ["O", 0.4913, 0.5095, 0.6956]]}, "structure_after_r2scan": {"lattice_angstrom": [[11.802, 0.282, 0.054], [0.282, 12.576, 0.106], [0.054, 0.106, 12.687]], "sites_fractional": [["O", 0.3731, 0.1117, 0.301], ["O", 0.3791, 0.5135, 0.061], ["O", 0.8968, 0.2329, 0.6404], ["O", 0.5865, 0.6398, 0.1278], ["B", 0.2641, 0.4695, 0.4567], ["B", 0.9361, 0.9276, 0.4279], ["B", 0.8296, 0.1826, 0.7097], ["B", 0.6262, 0.697, 0.5464], ["O", 0.7287, 0.6398, 0.537], ["O", 0.7884, 0.6183, 0.111], ["B", 0.1345, 0.2755, 0.2403], ["B", 0.6588, 0.5521, 0.5289], ["Y", 0.4181, 0.6947, 0.1134], ["O", 0.9866, 0.5952, 0.0878], ["O", 0.1726, 0.2751, 0.9901], ["O", 0.6275, 0.2151, 0.9157], ["O", 0.9223, 0.7229, 0.7009], ["B", 0.8839, 0.6295, 0.0507], ["B", 0.382, 0.1701, 0.3875], ["B", 0.1161, 0.999, 0.3999], ["O", 0.6749, 0.6826, 0.9666], ["B", 0.7707, 0.702, 0.91], ["B", 0.5362, 0.2601, 0.8654], ["B", 0.1507, 0.7582, 0.0988], ["O", 0.9684, 0.3128, 0.8739], ["B", 0.4554, 0.9007, 0.9461], ["B", 0.7364, 0.2219, 0.8781], ["B", 0.6494, 0.9246, 0.0076], ["O", 0.2331, 0.5118, 0.714], ["O", 0.2366, 0.8144, 0.1431], ["O", 0.1062, 0.8834, 0.663], ["O", 0.4385, 0.2098, 0.8481], ["O", 0.9725, 0.8852, 0.5234], ["B", 0.7947, 0.9795, 0.7278], ["O", 0.3454, 0.5345, 0.4184], ["Y", 0.6196, 0.3266, 0.6363], ["O", 0.2233, 0.9341, 0.8024], ["O", 0.8399, 0.0769, 0.7311], ["B", 0.4244, 0.232, 0.5131], ["Y", 0.0847, 0.4301, 0.8276], ["O", 0.5698, 0.9217, 0.9331], ["O", 0.3196, 0.3844, 0.9383], ["O", 0.1936, 0.043, 0.3365], ["B", 0.5758, 0.991, 0.7041], ["B", 0.3801, 0.4717, 0.959], ["B", 0.1099, 0.6424, 0.5625], ["B", 0.0972, 0.2277, 0.0601], ["O", 0.541, 0.0895, 0.7425], ["B", 0.0724, 0.9146, 0.5652], ["O", 0.6228, 0.9115, 0.1133], ["O", 0.5488, 0.3602, 0.8218], ["O", 0.868, 0.1279, 0.4879], ["O", 0.7591, 0.9457, 0.9772], ["O", 0.6872, 0.9633, 0.6951], ["O", 0.3358, 0.157, 0.4922], ["O", 0.4942, 0.9231, 0.6781], ["O", 0.4224, 0.7525, 0.6555], ["O", 0.1652, 0.4544, 0.4047], ["B", 0.4385, 0.1248, 0.7821], ["O", 0.306, 0.9787, 0.1938], ["B", 0.3556, 0.5663, 0.311], ["B", 0.0447, 0.9202, 0.0634], ["B", 0.1424, 0.9631, 0.7268], ["O", 0.4593, 0.2466, 0.4077], ["O", 0.3357, 0.4801, 0.2451], ["O", 0.3872, 0.9797, 0.8975], ["O", 0.95, 0.9693, 0.0244], ["B", 0.2303, 0.4234, 0.6562], ["O", 0.6962, 0.0623, 0.4273], ["O", 0.6011, 0.7956, 0.5783], ["O", 0.6679, 0.9458, 0.2897], ["O", 0.2774, 0.3641, 0.1196], ["O", 0.9939, 0.2032, 0.0302], ["O", 0.0151, 0.6051, 0.5881], ["B", 0.1453, 0.3753, 0.3391], ["O", 0.2843, 0.4301, 0.5552], ["O", 0.6896, 0.1931, 0.5586], ["O", 0.0138, 0.9733, 0.3611], ["B", 0.9397, 0.188, 0.5465], ["B", 0.9601, 0.6203, 0.6916], ["O", 0.4519, 0.2685, 0.6039], ["O", 0.6762, 0.4499, 0.5359], ["B", 0.7501, 0.1298, 0.4938], ["O", 0.4442, 0.5146, 0.8829], ["O", 0.0518, 0.8105, 0.0705], ["O", 0.5506, 0.6149, 0.5249], ["O", 0.1326, 0.2064, 0.1622], ["Y", 0.3744, 0.6025, 0.6088], ["B", 0.5027, 0.8213, 0.6383], ["B", 0.4894, 0.4573, 0.7982], ["O", 0.3779, 0.6615, 0.2783], ["B", 0.2893, 0.0444, 0.2777], ["B", 0.9319, 0.2429, 0.9435], ["B", 0.701, 0.9348, 0.1885], ["B", 0.849, 0.7876, 0.7551], ["O", 0.9637, 0.5398, 0.7581], ["O", 0.8763, 0.6768, 0.9517], ["O", 0.0465, 0.2023, 0.517], ["B", 0.8402, 0.9554, 0.0525], ["B", 0.2554, 0.3401, 0.0172], ["O", 0.7511, 0.2452, 0.7703], ["O", 0.1746, 0.6537, 0.0811], ["B", 0.2263, 0.9251, 0.143], ["O", 0.2055, 0.2768, 0.3292], ["O", 0.1812, 0.3336, 0.6902], ["O", 0.2052, 0.6716, 0.5359], ["O", 0.3338, 0.0855, 0.7547], ["O", 0.8116, 0.951, 0.1576], ["B", 0.6812, 0.6458, 0.0715], ["B", 0.7343, 0.9765, 0.3719], ["O", 0.1069, 0.0642, 0.7115], ["O", 0.0697, 0.3708, 0.2564], ["O", 0.823, 0.2036, 0.9445], ["B", 0.3116, 0.9955, 0.8187], ["O", 0.1362, 0.9762, 0.0939], ["O", 0.1435, 0.9778, 0.5043], ["B", 0.3312, 0.4541, 0.1441], ["B", 0.0921, 0.5838, 0.0416], ["Y", 0.188, 0.1732, 0.6157], ["O", 0.761, 0.7493, 0.8137], ["O", 0.8288, 0.9156, 0.3969], ["O", 0.8656, 0.8941, 0.7491], ["O", 0.1246, 0.5116, 0.9719], ["O", 0.4175, 0.8183, 0.9989], ["O", 0.4922, 0.4894, 0.6989]]}, "run_times": ["r²SCAN and HSE06 on the channel's crystal in our DFT code (4 atoms): 11 s on 16 vCPUs (Intel Xeon).", "melt, quench and vibrations of the glass with PET-MAD, 6 runs (125 atoms): 1,963 to 2,619 s each on 4 vCPUs (AMD EPYC).", "r²SCAN relaxation of the glass in our DFT code, 6 runs (125 atoms): 328 to 1,206 s each on 16 vCPUs (Intel Xeon).", "levels of the glass in our DFT code, once with HSE06 and twice with dielectric-dependent PBE0, 6 runs (125 atoms): 418 to 707 s each on 16 vCPUs (Intel Xeon).", "melt and quench of the insulator on the channel with PET-MAD, 10 runs (307 atoms): 665 to 2,679 s each on 16 vCPUs (AMD EPYC, Intel Xeon).", "r²SCAN relaxation of the stack in our DFT code, 10 runs (397 atoms): 357 to 1,214 s each on 16 vCPUs (Intel Xeon)."]}